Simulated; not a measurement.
{"title": "Selective deposition: binding and first reactions of BuPO₃H₂ [butylphosphonic acid] on amorphous SiO₂ with 4.1 OH per nm²", "notation": "A star marks what is bound to the surface.", "series": [{"series": "Selective deposition: BuPO₃H₂ [butylphosphonic acid] on each surface", "what_changes": "the surface"}, {"series": "Selective deposition: each inhibitor on amorphous SiO₂ with 4.1 OH per nm²", "what_changes": "the inhibitor"}], "method": {"slab": "The slab was cut from a glass that the learned potential PET-MAD-S 1.6 quenched from the melt, and that r²SCAN+rVV10 relaxed to zero stress. Its lower part is held, and the cut bonds there are capped with H or OH. That potential chose which silanols to condense, and annealed the top, and r²SCAN+rVV10 then chose among several forms. For this record DFT relaxed all but the 34 held atoms of the slab's 101 (Si₂₉H₁₂O₆₀), in a periodic cell of 12.05 by 12.04 Å at 91° (1.45 nm²) that is 32.5 Å high.", "dft": "Plane-wave PAW DFT, with a cutoff of 540 eV (around which the plane waves fade out), the Γ point alone, Gaussian smearing of 0.01 eV and a dipole correction. Each gas is one molecule in a box, at the same cutoff. Structures were converged on r²SCAN+rVV10's own forces, to 0.03 eV/Å unless a doubt says otherwise, by our optimiser, in which a learned potential only chooses the next point. Each energy is then a single point with a search for lower electronic states, magnetic ones included. The values in HSE06-D3(BJ), optB88-vdW, rev-vdW-DF2 and ωB97M-V are such single points on r²SCAN+rVV10's structures, and not those methods' own minima or saddles.", "search_for_poses": "Poses of the whole molecule were proposed by the learned potential PET-MAD-S 1.6.0 and another learned potential, from 240 starts and by brief heating. DFT relaxed 6 of the lowest. The bound state is the lowest that stayed whole, of those and of the reactions' own starts, and a lower one may exist.", "search_for_reactions": "The sorts of reaction were chosen by rule, from the molecule's groups and the face's sites. Each was searched with the potential PET-MAD (PET-MAD-S 1.6, learned from r²SCAN without spin), with D3(BJ) added, from many docked starts at a few sites of each kind and from the lowest poses, by climbing from half-made bonds and by driving them. A second search with a learned potential proposed further paths. DFT followed the likeliest paths of the likeliest sorts, going by their tops and by how firmly their products are held. A product is its own path's, and a lower one may lie at another site. A saddle has a negative curvature in DFT, and was followed down on both sides. No barrier was searched for between the gas, the bound state and a path's own start, unless its outcome or doubts say so. A lower path, or another reaction altogether, may exist.", "warnings": "The optimiser's points go through the program's interface for dynamics, which can warn of a trajectory's energy whenever the search jumps to an unrelated structure. A real change of electronic state at a given structure shows against its single point, and is then listed as a doubt.", "states": "All of these are r²SCAN+rVV10's, unless a key names another method. An atom's number is its place in the cell, and a bonded neighbour is any atom within about 1.3 times the sum of the covalent radii, which at a saddle can be a mere contact. Energies count from the surface before the step, with any arriving gas far away. An imaginary wavenumber is from DFT's curvature along a direction that the optimiser's model gave, so its size is a lower limit. A slab's gap and edges are those of the whole thin slab at its k-points, surface states and underside included, so they aren't the material's own. Where a molecule has no bound empty level, its LUMO is a state of its box. The dipole is the whole cell's, and is positive where its positive end is on top. Lists of vibrations hold the other atoms still, and so can give a smaller imaginary one. Positions are those of the molecule and the atoms that hold it, with the vacuum along +z."}, "known_errors": ["This method's transition states missed our check against measurements: r²SCAN+rVV10 put 18 of 19, mostly of small molecules on silicon and metals, lower against the gas than experiments do, and was off by 0.38 eV on average (76% of their mean size, or 3.7 decades in a rate at 250 °C), and rev-vdW-DF2 by 0.30 eV (59%). A second check judged r²SCAN+rVV10's mean errors by pass marks that we fixed beforehand. Its measurements are mostly of small molecules, and its desorptions mostly of weakly bound ones, near 200 K. The 55 free-energy barriers to desorption from metals were 22% off, mostly too high, which passes, but is no better than guessing one value for all (rev-vdW-DF2 was 30% off, mostly too low, and misses). Without Au and Ag r²SCAN+rVV10's error is 32%, which would miss. The 31 on bare oxides and graphite were 18% off, which passes (rev-vdW-DF2 was 29% off, and misses). The 20 prefactors of desorption were 1.5 decades off, mostly too high, which only just passes, but is no better than guessing one value for all. The 16 free-energy barriers to a first reaction on metals were 26% off, mostly too low, which misses (rev-vdW-DF2 was 26% off, mostly too low, and misses). The 14 free-energy barriers to a layer's decomposition on metals were 51% off, mostly too high, which misses, and is no better than guessing one value for all (rev-vdW-DF2 was 50% off, and misses). The worst was four times too high, in a perfect layer that left its fragments no free site, and 3 more layers gave no value. The 10 chances that a precursor reacts at a collision were 4.2 decades off, too high in 8, which misses, and is no better than guessing one value for all (rev-vdW-DF2 was 4.0 decades off, too high in 8, and misses). About half of those references are our estimates from the dose that saturates a face, whereas the calculation is for its best site. The 12 chances that H₂ or CH₄ reacts at a collision with a metal were 1.6 decades off, too high in 12, which passes (rev-vdW-DF2 was 1.0 decades off, too high in 10, and passes). The 43 full layers' densities were 27% off, which misses. On metals the outcome was right for 42 of 43 molecules that react on heating, and 18 of 27 that leave whole, which misses. Another 5 of its slowest cases hadn't ended. No rate was checked for a precursor of Mo, Ru or Hf, on a native oxide, or for any precursor on a layer.", "In r²SCAN+rVV10, 39 bound states moved by 0.02 eV on average (1% of the binding), and by 0.2 eV at most. The tops of 34 fastest reactions moved by 0.11 eV (11% of the barrier): four were lower by 0.1 to 0.5 eV, and three were higher, the worst by 0.8 and 1.2 eV. Once a slower reaction's top fell by 0.5 eV, which made it the fastest. Both searches share their potentials and their rules for sites, so they can miss the same path.", "Outside the rates, energies are electronic ones, extrapolated to no smearing, with no zero-point, thermal or entropy terms and no spin–orbit coupling. They hold for this slab and coverage, and the slab's size wasn't varied for this case.", "The face is one ideal slab, without steps, defects or impurities other than any that its description names, and it carries one such molecule in each cell.", "These are calculated steps on ideal slabs, and no forecast of whether or where a film grows, even where the methods agree. A rule that we built on such steps called 22 of 50 published cases of selective deposition rightly (44%), where always saying “no selectivity” gets 25.", "The SiO₂ slab isn't in its lowest form. The values here count from the slab as it was prepared, unless they say otherwise."], "doubts": ["This is one patch of 1.5 nm² of one glass, whose sites differ from each other and from other patches'. It has strained small rings, and hollows about 5 Å deep."], "binding": {"value": {"quantity": "adsorption energy, which is negative where it binds. With its sign turned it's the barrier to desorption, if none lies in the way of adsorption", "eV": {"r²SCAN+rVV10": -1.62, "HSE06-D3(BJ)": -1.7, "optB88-vdW": -1.73, "rev-vdW-DF2": -1.52, "ωB97M-V": -1.57}, "agreement": "The slab's 5 methods with dispersion agree on the sign, and span 0.21 eV, or 13% of r²SCAN+rVV10's value."}, "relaxed_poses_above_the_lowest_in_r²SCAN+rVV10_eV": "0.00, 0.02, 0.02, 0.05, 0.06, 0.14. These are the relaxations' own energies, before any search for a lower magnetic state.", "held_by": "2 hydrogen bonds between its O and the face's H and 2 hydrogen bonds between its H and the face's O", "shortest_distances_Å": {"its O to the face's H": 1.61, "its H to the face's O": 1.77}, "states": {"the surface alone": {"bonded_neighbours_Å": {"O92": "H93 0.96, Si71 1.62", "H101": "O100 0.96"}, "bader_charges_e": {"O92": -1.44, "H101": 0.62}, "gap_eV": {"r²SCAN+rVV10": 6.22, "HSE06-D3(BJ)": 7.34}, "band_edges_from_the_vacuum_eV": {"r²SCAN+rVV10": {"highest_filled": -8.15, "lowest_empty": -1.93}, "HSE06-D3(BJ)": {"highest_filled": -9.09, "lowest_empty": -1.75}}, "dipole_e_Å": -0.49}, "the free molecule": {"bonded_neighbours_Å": {"P106": "O107 1.47, O108 1.60, O109 1.60, C105 1.79", "O107": "P106 1.47", "H120": "O109 0.96"}, "bader_charges_e": {"P106": 3.63, "O107": -1.54, "H120": 0.61}, "homo_lumo_gap_eV": {"r²SCAN+rVV10": 6.79, "HSE06-D3(BJ)": 7.35}}, "the bound molecule": {"bonded_neighbours_Å": {"O92": "H93 0.98, Si71 1.62", "H101": "O100 0.99", "P106": "O107 1.50, O108 1.57, O109 1.58, C105 1.78", "O107": "P106 1.50", "H120": "O109 0.99"}, "bader_charges_e": {"O92": -1.47, "H101": 0.68, "P106": 3.64, "O107": -1.54, "H120": 0.65, "sum over the atoms from the gas": 0.02}, "gap_eV": {"r²SCAN+rVV10": 5.89, "HSE06-D3(BJ)": 6.85}, "dipole_e_Å": -0.54}}, "vibrations": {"method": "r²SCAN+rVV10, harmonic, with imaginary wavenumbers written as negative", "moving_atoms": "C4H13O5P", "zero_point_energy_less_the_reactants_eV": 0.1, "wavenumbers_per_cm": [3561, 3440, 3338, 3108, 3094, 3089, 3067, 3042, 3036, 3027, 3019, 3016, 2995, 1507, 1494, 1491, 1480, 1435, 1400, 1385, 1344, 1332, 1306, 1274, 1239, 1224, 1153, 1110, 1074, 1071, 1066, 1061, 1053, 1014, 968, 919, 901, 899, 856, 779, 775, 770, 746, 745, 728, 622, 577, 502, 498, 458, 451, 378, 351, 311, 293, 276, 257, 255, 247, 166, 147, 134, 90, 74, 68, 64, 54, 47, 17]}, "positions_Å": "Si71 10.30 0.71 14.47; O92 11.26 0.86 15.77; H93 11.43 1.78 16.06; O100 11.09 5.33 15.87; H101 11.75 4.59 15.97; C102 18.08 0.63 18.65; C103 16.78 1.43 18.78; C104 16.18 1.75 17.42; C105 14.85 2.51 17.55; P106 13.95 2.67 16.02; O107 12.57 3.22 16.17; O108 14.91 3.53 15.12; O109 13.90 1.23 15.36; H110 17.90 -0.30 18.11; H111 18.83 1.20 18.11; H112 18.48 0.38 19.63; H113 16.97 2.36 19.33; H114 16.06 0.87 19.38; H115 16.88 2.35 16.84; H116 16.02 0.82 16.87; H117 14.17 1.98 18.23; H118 14.99 3.51 17.97; H119 14.55 3.80 14.26; H120 13.00 0.84 15.46"}, "reactions": [{"sort": "condensation of its O–H with the face's O–H group", "equation": "OH* + BuPO₃H₂ → O₂P(OH)Bu* + H₂O", "reacting_bonds": {"where_the_path's_search_began": "in place of an OH bonded to one Si, with the acid's other oxygen binding", "bonds_to_form": ["H119–O92", "Si71–O107"], "bonds_to_break": ["O108–H119", "Si71–O92"]}, "outcome": "One saddle was found on the path. At the path's start the molecule had already made a five-fold adduct with the face, and a proton had moved. Driven back in DFT, that met no clear barrier. The product has a lower form, which DFT relaxed from another start, and the way to it wasn't calculated.", "clusters": "A value “on a cluster” is the slab's in ωB97M-V, plus the named method's less ωB97M-V's on C4H15O7PSi, which is cut from each structure around the reacting atoms, with H on its 3 cut bonds. A gas is its own cluster. Those runs are the DFT code's, all-electron and scalar-relativistic, with the functionals in x2c-TZVPPall with added diffuse functions, and with no counterpoise correction. CCSD(T) is on restricted Hartree–Fock orbitals, with a frozen core and frozen natural orbitals, in x2c-TZVPPall, and MP2 adds the step to x2c-QZVPPall with diffuse functions, without extrapolating. Whatever the cluster leaves out, such as most of a molecule's binding by dispersion, stays the hybrid's. As a test of the cut, the change from r²SCAN+rVV10 to ωB97M-V in the reaction energy differs by 0.02 eV between cluster and slab, or 2% of that value.", "values": [{"quantity": "barrier, from the bound molecule to the highest saddle", "eV": {"r²SCAN+rVV10": 0.97, "HSE06-D3(BJ)": 1.06, "optB88-vdW": 1.03, "rev-vdW-DF2": 1.0, "ωB97M-V": 0.96}, "agreement": "The slab's 5 methods with dispersion span 0.10 eV, or 10% of r²SCAN+rVV10's value."}, {"quantity": "energy of the highest saddle, from the reactants apart", "eV": {"r²SCAN+rVV10": -0.66, "CCSD(T) on a cluster": -0.56, "HSE06-D3(BJ)": -0.65, "optB88-vdW": -0.7, "rev-vdW-DF2": -0.52, "ωB97M-V": -0.61}, "agreement": "The slab's 5 methods with dispersion agree on the sign, and span 0.18 eV, or 27% of r²SCAN+rVV10's value."}, {"quantity": "reaction energy with all the products on the surface, from the reactants apart", "eV": {"r²SCAN+rVV10": -1.31, "CCSD(T) on a cluster": -1.3, "HSE06-D3(BJ)": -1.35, "optB88-vdW": -1.37, "rev-vdW-DF2": -1.16, "ωB97M-V": -1.29}, "agreement": "The slab's 5 methods with dispersion agree on the sign, and span 0.21 eV, or 16% of r²SCAN+rVV10's value."}, {"quantity": "reaction energy with the by-product in the gas, from the reactants apart", "eV": {"r²SCAN+rVV10": -0.85, "CCSD(T) on a cluster": -0.91, "HSE06-D3(BJ)": -0.97, "optB88-vdW": -0.96, "rev-vdW-DF2": -0.8, "ωB97M-V": -0.88}, "agreement": "The slab's 5 methods with dispersion agree on the sign, and span 0.17 eV, or 20% of r²SCAN+rVV10's value."}, {"quantity": "the same, with the product in its settled form", "eV": {"r²SCAN+rVV10": -1.06, "HSE06-D3(BJ)": -1.18, "optB88-vdW": -1.19, "rev-vdW-DF2": -1.01, "ωB97M-V": -1.04}, "agreement": "The slab's 5 methods with dispersion agree on the sign, and span 0.18 eV, or 17% of r²SCAN+rVV10's value."}, {"quantity": "desorption energy of the by-product, which includes the surface's relaxation afterwards, with no barrier searched for", "eV": {"r²SCAN+rVV10": 0.46, "CCSD(T) on a cluster": 0.4, "HSE06-D3(BJ)": 0.38, "optB88-vdW": 0.41, "rev-vdW-DF2": 0.36, "ωB97M-V": 0.41}, "agreement": "The slab's 5 methods with dispersion agree on the sign, and span 0.10 eV, or 22% of r²SCAN+rVV10's value."}], "states": [{"state": "the path's start", "is": "a minimum", "energy_eV": -0.88, "lengths_Å": {"H119–O92": 1.08, "Si71–O107": 1.82, "O108–H119": 1.37, "Si71–O92": 1.78}, "bonded_neighbours_Å": {"Si71": "O65 1.64, O66 1.68, O78 1.71, O92 1.78, O107 1.82", "O92": "H93 0.99, H119 1.08, Si71 1.78", "O107": "P106 1.55, Si71 1.82", "O108": "P106 1.52", "H119": "O92 1.08"}, "bader_charges_e": {"Si71": 3.36, "O92": -1.4, "O107": -1.61, "O108": -1.51, "H119": 0.66, "sum over the atoms from the gas": -0.12}, "gap_eV": {"r²SCAN+rVV10": 6.16, "HSE06-D3(BJ)": 7.15}, "dipole_e_Å": -0.32}, {"state": "the saddle", "is": "a saddle", "energy_eV": -0.66, "lengths_Å": {"H119–O92": 1.0, "Si71–O107": 1.71, "O108–H119": 1.57, "Si71–O92": 2.0}, "angles_deg": {"O108–H119–O92": 154, "Si71–O92–H119": 117, "O92–Si71–O107": 82}, "imaginary_wavenumber_per_cm": 81, "bonded_neighbours_Å": {"Si71": "O65 1.62, O78 1.66, O66 1.70, O107 1.71, O92 2.00", "O92": "H93 0.98, H119 1.00, Si71 2.00", "O107": "P106 1.57, Si71 1.71", "O108": "P106 1.50", "H119": "O92 1.00"}, "bader_charges_e": {"Si71": 3.36, "O92": -1.34, "O107": -1.63, "O108": -1.53, "H119": 0.66}, "gap_eV": {"r²SCAN+rVV10": 6.25, "HSE06-D3(BJ)": 7.31}, "dipole_e_Å": -0.23}, {"state": "the path's end", "is": "a minimum", "energy_eV": -1.31, "lengths_Å": {"H119–O92": 0.97, "Si71–O107": 1.64, "O108–H119": 2.02, "Si71–O92": 4.51}, "bonded_neighbours_Å": {"Si71": "O78 1.60, O65 1.61, O66 1.63, O107 1.64", "O92": "H93 0.97, H119 0.97", "O107": "P106 1.58, Si71 1.64", "O108": "P106 1.48", "H119": "O92 0.97"}, "bader_charges_e": {"Si71": 3.36, "O92": -1.19, "O107": -1.65, "O108": -1.54, "H119": 0.61}, "gap_eV": {"r²SCAN+rVV10": 5.83, "HSE06-D3(BJ)": 7.03}, "dipole_e_Å": -0.53}, {"state": "the surface after the step", "is": "a minimum", "lengths_Å": {"Si71–O107": 1.64}, "bonded_neighbours_Å": {"Si71": "O78 1.60, O65 1.61, O66 1.64, O107 1.64", "O107": "P106 1.58, Si71 1.64", "O108": "P106 1.47"}, "bader_charges_e": {"Si71": 3.36, "O107": -1.64, "O108": -1.54}, "gap_eV": {"r²SCAN+rVV10": 6.11, "HSE06-D3(BJ)": 7.11}, "band_edges_from_the_vacuum_eV": {"r²SCAN+rVV10": {"highest_filled": -7.99, "lowest_empty": -1.88}, "HSE06-D3(BJ)": {"highest_filled": -8.77, "lowest_empty": -1.66}}, "dipole_e_Å": -0.47}, {"state": "the leaving gas", "is": "a molecule of H₂O", "lengths_Å": {"H119–O92": 0.96}, "bonded_neighbours_Å": {"O92": "H93 0.96, H119 0.96", "H119": "O92 0.96"}, "bader_charges_e": {"O92": -1.14, "H119": 0.57}, "homo_lumo_gap_eV": {"r²SCAN+rVV10": 7.22, "HSE06-D3(BJ)": 7.97}}, {"state": "the settled product", "bonded_neighbours_Å": {"Si71": "O65 1.60, O78 1.61, O66 1.62, O107 1.63", "O107": "P106 1.59, Si71 1.63", "O108": "P106 1.48"}, "bader_charges_e": {"Si71": 3.36, "O107": -1.64, "O108": -1.53}, "gap_eV": {"r²SCAN+rVV10": 5.91, "HSE06-D3(BJ)": 6.9}, "dipole_e_Å": -0.45}], "vibrations_at_its_top": {"method": "r²SCAN+rVV10, harmonic, with imaginary wavenumbers written as negative", "moving_atoms": "C4H14O6PSi", "zero_point_energy_less_the_reactants_eV": 0.1, "wavenumbers_per_cm": [3685, 3497, 3492, 3312, 3099, 3093, 3085, 3063, 3048, 3042, 3029, 3022, 3018, 3004, 1587, 1503, 1496, 1485, 1480, 1437, 1407, 1376, 1371, 1323, 1303, 1245, 1209, 1163, 1110, 1103, 1079, 1069, 1063, 1015, 1002, 975, 935, 921, 908, 895, 879, 869, 807, 801, 773, 766, 724, 699, 664, 583, 545, 537, 492, 481, 460, 433, 425, 418, 377, 358, 346, 308, 294, 285, 274, 245, 234, 204, 194, 164, 131, 111, 99, 75, 41, 33, 17, -39]}, "positions_Å": {"the saddle": "O65 10.75 1.89 13.40; O66 10.53 -0.71 13.92; Si71 10.38 0.85 14.59; O78 8.73 0.79 14.75; O92 10.13 2.37 15.87; H93 9.28 2.46 16.35; C102 15.97 -1.23 18.57; C103 15.65 0.21 18.99; C104 15.06 1.05 17.86; C105 13.72 0.50 17.35; P106 12.96 1.52 16.11; O107 11.81 0.64 15.50; O108 12.48 2.86 16.57; O109 14.12 1.62 15.04; H110 15.06 -1.79 18.34; H111 16.61 -1.24 17.69; H112 16.48 -1.76 19.38; H113 16.56 0.70 19.33; H114 14.96 0.21 19.84; H115 14.92 2.08 18.20; H116 15.77 1.08 17.02; H117 13.84 -0.49 16.91; H118 13.00 0.40 18.17; H119 10.93 2.70 16.35; H120 13.96 2.16 14.25", "the surface after the step": "O65 10.72 1.85 13.40; O66 10.57 -0.79 13.91; Si71 10.29 0.72 14.46; O78 8.75 0.96 14.83; C102 15.49 -1.04 18.57; C103 15.22 0.39 19.02; C104 14.58 1.26 17.94; C105 13.18 0.79 17.55; P106 12.52 1.70 16.17; O107 11.18 0.94 15.81; O108 12.39 3.16 16.35; O109 13.48 1.33 14.95; H110 14.58 -1.59 18.36; H111 16.09 -1.04 17.65; H112 16.04 -1.59 19.33; H113 16.16 0.86 19.32; H114 14.58 0.39 19.91; H115 14.52 2.30 18.28; H116 15.23 1.25 17.06; H117 13.18 -0.26 17.24; H118 12.48 0.88 18.38; H120 13.89 2.11 14.55"}}, {"sort": "scission of its O–H bond", "equation": "BuPO₃H₂ → O₂P(OH)Bu* + H*, by O–H scission, opening one of the face's Si–O bonds", "reacting_bonds": {"where_the_path's_search_began": "with the molecule's H brought to an O atom bonded to two Si, and its O to a Si atom bonded to four O, across the bond between those", "bonds_to_form": ["H120–O56", "O107–Si62"], "bonds_to_break": ["O109–H120", "O56–Si62"]}, "outcome": "Two saddles were found on the path. The product has a lower form, which a learned potential found and DFT relaxed, and the way to it wasn't calculated. The reaction energy is that form's.", "doubts": ["Some of these results are doubtful; see the notes after them."], "values": [{"quantity": "barrier, from the bound molecule to the highest saddle", "eV": {"r²SCAN+rVV10": 0.46, "HSE06-D3(BJ)": 0.46, "optB88-vdW": 0.41, "rev-vdW-DF2": 0.49, "ωB97M-V": 0.36}, "agreement": "The slab's 5 methods with dispersion span 0.13 eV, or 28% of r²SCAN+rVV10's value."}, {"quantity": "energy of the highest saddle, from the reactants apart", "eV": {"r²SCAN+rVV10": -1.16, "HSE06-D3(BJ)": -1.24, "optB88-vdW": -1.33, "rev-vdW-DF2": -1.03, "ωB97M-V": -1.22}, "agreement": "The slab's 5 methods with dispersion agree on the sign, and span 0.30 eV, or 26% of r²SCAN+rVV10's value."}, {"quantity": "reaction energy with all the products on the surface, from the reactants apart", "eV": {"r²SCAN+rVV10": -1.45, "HSE06-D3(BJ)": -1.51, "optB88-vdW": -1.51, "rev-vdW-DF2": -1.16, "ωB97M-V": -1.48}, "agreement": "The slab's 5 methods with dispersion agree on the sign, and span 0.35 eV, or 24% of r²SCAN+rVV10's value."}], "notes": ["Where two minima follow each other on the path, the saddle between them wasn't located. They can differ in conformation or in bonding."], "states": [{"state": "saddle 1", "is": "a saddle", "energy_eV": -1.16, "lengths_Å": {"H120–O56": 1.93, "O107–Si62": 2.19, "O109–H120": 0.97, "O56–Si62": 1.68}, "angles_deg": {"O109–H120–O56": 146, "Si62–O56–H120": 108, "O56–Si62–O107": 79}, "imaginary_wavenumber_per_cm": 84, "bonded_neighbours_Å": {"O56": "Si41 1.63, Si62 1.68", "Si62": "O68 1.64, O89 1.65, O49 1.68, O56 1.68, O107 2.19", "O107": "P106 1.50, Si62 2.19", "O109": "H120 0.97, P106 1.58", "H120": "O109 0.97"}, "bader_charges_e": {"O56": -1.67, "Si62": 3.34, "O107": -1.56, "O109": -1.43, "H120": 0.65, "sum over the atoms from the gas": 0.02}, "gap_eV": {"r²SCAN+rVV10": 5.8, "HSE06-D3(BJ)": 6.92}, "dipole_e_Å": -0.16}, {"state": "the settled product", "bonded_neighbours_Å": {"O56": "H120 1.00, Si41 1.62", "Si62": "O49 1.61, O68 1.63, O107 1.64, O89 1.64", "O107": "P106 1.57, Si62 1.64", "O109": "P106 1.48", "H120": "O56 1.00"}, "bader_charges_e": {"O56": -1.51, "Si62": 3.35, "O107": -1.66, "O109": -1.52, "H120": 0.66}, "gap_eV": {"r²SCAN+rVV10": 5.88, "HSE06-D3(BJ)": 6.88}, "dipole_e_Å": -0.19}], "notes_on_the_results": {"doubts": ["Its top has no imaginary vibration among the atoms that were moved, so it's very flat, or needs more of the face to move."]}}], "rates": {"about": "Rates are by transition-state theory, from each named method's energies on r²SCAN+rVV10's structures, with a value for each temperature. The spread is the range of the methods' logarithms. rev-vdW-DF2 and optB88-vdW are close kin, so their agreement shows little. Gases are ideal, with their translation, rigid rotation, symmetry number and spin. Calculated vibrations are r²SCAN+rVV10's harmonic ones, of the whole molecule and of the surface's light atoms that it engages. A small imaginary one counts as real, and any under 50 cm⁻¹ is raised to that. Estimated vibrations come from a rule of ours, which turns a gas's rigid motions into soft vibrations and is fitted to calculated ones, so their prefactors are only typical ones. On 919 calculated states, most of them outside that fit, it misses the free energy's thermal part by 12% on average (about 13-fold in a rate at 280 °C), and by far more with bulky ligands, so it's shifted to match a like calculated state where there is one. Every site is taken to cover 0.2 nm², to match the calculated one, to ignore its neighbours and to trap each molecule that strikes it while it's empty. Desorption follows from that by detailed balance. “At once” marks a constant over kT/h, about 10¹³ s⁻¹, where this theory fails and no spread is given. A reaction's rate is how fast an unreacted site is converted for good, if that were its only reaction. A product can fall back until its by-product leaves, or until a further step uses it up, which is assumed to take a second. Only the time that a site spends unreacted is counted, so a rate can exceed that step's. The rate includes the wait for a molecule, so it can't exceed the collisions, and methods that all reach that limit may still differ on the barrier. Tunnelling, other conformers and a weakly bound molecule's free gliding are left out, so the spread isn't the whole error. These are single steps on an ideal face, and not rates of growth.", "celsius": [150, 250, 350, 450], "gas_pressure_Pa": 10, "log10_collisions_with_a_site_per_second": [4.3, 4.3, 4.3, 4.2], "the_whole_molecule": {"vibrations": "calculated", "entropy_of_adsorption_J_per_mol_K_at_250_C_and_1_bar": -241, "desorption": {"log10_rate_constant_per_second": {"r²SCAN+rVV10": [2.3, 5.8, 8.2, 9.9], "rev-vdW-DF2": [3.5, 6.8, 9.0, 10.6], "optB88-vdW": [1.0, 4.8, 7.3, 9.1], "HSE06-D3(BJ)": [1.3, 5.0, 7.5, 9.3], "ωB97M-V": [2.9, 6.3, 8.6, 10.2], "spread": [2.5, 2.0, 1.7, 1.5]}}, "log10_share_of_sites_taken_if_it_did_not_react": {"r²SCAN+rVV10": [0.0, -1.5, -3.9, -5.7], "rev-vdW-DF2": [-0.1, -2.5, -4.8, -6.4], "optB88-vdW": [0.0, -0.6, -3.1, -4.9], "HSE06-D3(BJ)": [0.0, -0.8, -3.3, -5.1], "ωB97M-V": [0.0, -2.0, -4.3, -6.0], "spread": [0.1, 1.9, 1.7, 1.5]}}, "reactions": [{"equation": "OH* + BuPO₃H₂ → O₂P(OH)Bu* + H₂O", "vibrations": "calculated", "over_its_transition_state_from_the_bound_molecule": {"log10_rate_constant_per_second": {"r²SCAN+rVV10": [0.5, 2.7, 4.2, 5.3], "rev-vdW-DF2": [0.1, 2.4, 4.0, 5.1], "optB88-vdW": [-0.2, 2.1, 3.7, 4.9], "HSE06-D3(BJ)": [-0.6, 1.9, 3.5, 4.7], "ωB97M-V": [0.6, 2.8, 4.3, 5.4], "spread": [1.2, 0.9, 0.8, 0.7]}}, "log10_reverse_rate_constant_per_second": {"r²SCAN+rVV10": [3.1, 4.6, 5.6, 6.3], "rev-vdW-DF2": [3.3, 4.7, 5.7, 6.4], "optB88-vdW": [2.9, 4.4, 5.5, 6.2], "HSE06-D3(BJ)": [2.4, 4.0, 5.1, 5.9], "ωB97M-V": [2.8, 4.3, 5.4, 6.1], "spread": [0.9, 0.7, 0.6, 0.5]}, "desorption_of_its_by_product": {"log10_rate_constant_per_second": {"r²SCAN+rVV10": [11.3, 12.2, 12.7, 13.1], "rev-vdW-DF2": [12.5, "at once", "at once", "at once"], "optB88-vdW": [11.9, 12.7, "at once", "at once"], "HSE06-D3(BJ)": [12.3, 12.9, "at once", "at once"], "ωB97M-V": [12.0, 12.7, "at once", "at once"], "spread": [1.2, null, null, null]}}, "log10_chance_that_a_colliding_molecule_reacts_before_it_leaves": {"r²SCAN+rVV10": [-1.8, -3.1, -4.0, -4.6], "rev-vdW-DF2": [-3.4, -4.4, -5.1, -5.5], "optB88-vdW": [-1.3, -2.6, -3.6, -4.2], "HSE06-D3(BJ)": [-1.9, -3.2, -4.0, -4.6], "ωB97M-V": [-2.3, -3.5, -4.3, -4.9], "spread": [2.1, 1.8, 1.5, 1.3]}, "log10_rate_per_site_per_second_if_it_were_the_only_reaction": {"r²SCAN+rVV10": [0.5, 1.2, 0.3, -0.4], "rev-vdW-DF2": [0.1, -0.1, -0.8, -1.3], "optB88-vdW": [-0.2, 1.5, 0.7, 0.0], "HSE06-D3(BJ)": [-0.6, 1.0, 0.2, -0.4], "ωB97M-V": [0.5, 0.8, -0.1, -0.7], "spread": [1.1, 1.6, 1.5, 1.3]}}, {"equation": "BuPO₃H₂ → O₂P(OH)Bu* + H*, by O–H scission, opening one of the face's Si–O bonds", "note": "By r²SCAN+rVV10 at 150 °C its product mostly falls back, so its rate rests on the assumed further step, and would be higher if that is quicker.", "vibrations": "calculated and estimated", "over_its_transition_state_from_the_bound_molecule": {"log10_rate_constant_per_second": {"r²SCAN+rVV10": [6.5, 7.6, 8.3, 8.8], "rev-vdW-DF2": [6.2, 7.3, 8.1, 8.6], "optB88-vdW": [7.2, 8.1, 8.8, 9.2], "HSE06-D3(BJ)": [6.5, 7.6, 8.3, 8.8], "ωB97M-V": [7.7, 8.6, 9.1, 9.6], "spread": [1.5, 1.3, 1.0, 1.0]}}, "log10_rate_per_site_per_second_if_it_were_the_only_reaction": {"r²SCAN+rVV10": [-2.5, -3.7, -5.8, -7.4], "rev-vdW-DF2": [-4.9, -6.5, -8.2, -9.4], "optB88-vdW": [-3.2, -3.3, -5.4, -7.0], "HSE06-D3(BJ)": [-2.8, -3.2, -5.4, -7.0], "ωB97M-V": [-1.6, -3.4, -5.6, -7.2], "spread": [3.3, 3.3, 2.8, 2.4]}}]}, "run_times": ["placing of the adsorbate's starts, by geometry alone: 3 s on 4 vCPUs (AMD EPYC).", "relaxations with a learned potential, and not DFT, 2 runs (120 atoms): 1 to 56 s each on one shared H100.", "anneals by molecular dynamics, and relaxations with a learned potential, and not DFT, 3 runs (117 to 120 atoms): 34 to 59 s each on one shared H100.", "search for poses with the learned potential PET-MAD-S 1.6.0 and D3 (120 atoms): 1,055 s on 16 vCPUs (Intel Xeon).", "r²SCAN+rVV10 relaxation, with the learned potential PET-MAD choosing the steps, 13 runs (101 to 120 atoms): 36 to 147 s each on 16 vCPUs (AMD EPYC).", "r²SCAN+rVV10 single point, with a search for lower electronic states, 17 runs (101 to 120 atoms): 46 to 137 s each on 16 vCPUs (AMD EPYC).", "r²SCAN+rVV10 relaxation of a molecule in the DFT code, with the learned potential PET-MAD choosing the steps, 2 runs (3 to 19 atoms): 21 to 27 s each on 8 vCPUs (AMD EPYC).", "r²SCAN+rVV10 single point of a molecule in the DFT code, with a search for lower electronic states, 2 runs (3 to 19 atoms): 18 to 38 s each on 8 vCPUs (AMD EPYC).", "search for the step's paths with the learned potential PET-MAD and D3(BJ), 2 runs (120 atoms): 5,490 to 7,431 s each on 16 vCPUs (AMD EPYC).", "first guesses at the step's saddles with the learned potential PET-MAD and D3(BJ), 2 runs (120 atoms): 361 to 365 s each on 16 vCPUs (Intel Xeon).", "searches for saddles and their ends with a learned potential, and not DFT, 6 runs (120 atoms): 38 to 368 s each on one shared H100.", "turning groups about their bonds, with no energies, 2 runs: 2 s each on 4 vCPUs (AMD EPYC).", "checks of the proposed structures with the learned potential PET-MAD and D3(BJ), 2 runs (120 atoms): 1,194 to 1,327 s each on 8 vCPUs (AMD EPYC, Intel Xeon).", "r²SCAN+rVV10 search for saddles and their ends in the DFT code, with the learned potential PET-MAD choosing the steps, 3 runs (120 atoms): 512 to 1,767 s each on 16 vCPUs (AMD EPYC, Intel Xeon).", "rev-vdW-DF2 single point, with a search for lower electronic states, 4 runs (101 to 120 atoms): 30 to 128 s each on 16 vCPUs (AMD EPYC, Intel Xeon).", "optB88-vdW single point, with a search for lower electronic states, 4 runs (101 to 120 atoms): 29 to 128 s each on 16 vCPUs (AMD EPYC).", "HSE06-D3(BJ) single point, with a search for lower electronic states, 3 runs (101 to 120 atoms): 13 to 20 s each on one H200.", "ωB97M-V single point, with a search for lower electronic states, 3 runs (101 to 120 atoms): 31 to 35 s each on one H200.", "rev-vdW-DF2 single point of a molecule in the DFT code, with a search for lower electronic states, 2 runs (3 to 19 atoms): 17 to 21 s each on 8 vCPUs (AMD EPYC).", "optB88-vdW single point of a molecule in the DFT code, with a search for lower electronic states, 2 runs (3 to 19 atoms): 16 to 32 s each on 8 vCPUs (AMD EPYC).", "HSE06-D3(BJ) single point of a molecule in the DFT code, with a search for lower electronic states (19 atoms): 14 s on one H200.", "ωB97M-V single point of a molecule in the DFT code, with a search for lower electronic states (19 atoms): 15 s on one H200.", "rev-vdW-DF2 single points on 5 structures in the DFT code, with a search for lower electronic states (120 atoms): 299 s on 16 vCPUs (Intel Xeon).", "optB88-vdW single points on 5 structures in the DFT code, with a search for lower electronic states (120 atoms): 250 s on 16 vCPUs (AMD EPYC).", "HSE06-D3(BJ) single points on 5 structures in the DFT code, with a search for lower electronic states (120 atoms): 64 s on one H200.", "ωB97M-V single points on 5 structures in the DFT code, with a search for lower electronic states (120 atoms): 131 s on one H200.", "HSE06-D3(BJ) single point of a molecule in the DFT code, with a search for lower electronic states (3 atoms): 13 s on 8 vCPUs (AMD EPYC).", "ωB97M-V single point of a molecule in the DFT code, with a search for lower electronic states (3 atoms): 45 s on 8 vCPUs (AMD EPYC).", "rev-vdW-DF2 single points on 4 structures in the DFT code, with a search for lower electronic states (120 atoms): 143 s on 16 vCPUs (AMD EPYC).", "optB88-vdW single points on 4 structures in the DFT code, with a search for lower electronic states (120 atoms): 164 s on 16 vCPUs (AMD EPYC).", "HSE06-D3(BJ) single points on 4 structures in the DFT code, with a search for lower electronic states (120 atoms): 53 s on one H200.", "ωB97M-V single points on 4 structures in the DFT code, with a search for lower electronic states (120 atoms): 101 s on one H200.", "r²SCAN+rVV10 force constants by finite differences in the DFT code, 18 runs (101 to 120 atoms): 198 to 1,746 s each on 16 vCPUs (AMD EPYC, Intel Xeon).", "r²SCAN+rVV10 force constants by finite differences in the DFT code, 2 runs (3 to 19 atoms): 47 to 606 s each on 8 vCPUs (AMD EPYC).", "single points of a molecule or a capped cluster in HSE06-D3(BJ), ωB97M-V, r²SCAN+rVV10, in a triple-zeta basis, in the DFT code, 7 runs (3 to 28 atoms): 4 to 26 s each on 8 vCPUs (AMD EPYC).", "CCSD(T) of a molecule or a capped cluster in a triple-zeta basis, with MP2 in a quadruple-zeta one, in the DFT code, 2 runs (3 to 9 atoms): 6 to 21 s each on 8 vCPUs (AMD EPYC).", "CCSD(T) of a molecule or a capped cluster in a triple-zeta basis, with MP2 in a quadruple-zeta one, in the DFT code (19 atoms): 45 s on 16 vCPUs (AMD EPYC).", "CCSD(T) of a molecule or a capped cluster in a triple-zeta basis, with MP2 in a quadruple-zeta one, in the DFT code, 4 runs (25 to 28 atoms): 71 to 483 s each on 32 vCPUs (AMD EPYC, Intel Xeon).", "HSE06-D3(BJ) single point, with a search for lower electronic states (117 atoms): 517 s on 16 vCPUs (Intel Xeon).", "ωB97M-V single point, with a search for lower electronic states (117 atoms): 637 s on 16 vCPUs (AMD EPYC)."]}